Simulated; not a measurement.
{"formula": "PtCu5Zn6", "space_group": "Cmmm", "property": "Bader charges", "method": {"name": "r²SCAN, with Bader's analysis of the density", "program": "our DFT code", "known_error": "In our tests on over 100 crystals, our DFT code's and VASP's mean charges of an element differed by 0.01 e in the median, and by about 0.3 e at most, in perchlorates, where our DFT code's match a calculation with all the electrons."}, "notes": ["Sites are numbered by element in the order of the structure's list, and are given only where an element's atoms differ by 0.05 e or more.", "A Bader charge is not an oxidation state: in a salt it's usually smaller, and in an alloy it also counts how the atoms share the space.", "Our own script averages the atoms' charges, and gives any maximum of the density on a bond between two like atoms of a non-metal or metalloid to those atoms.", "Electrons between the atoms, as in an electride, count as an atom's unless the density has a maximum there.", "The values leave out spin–orbit coupling."], "structure": {"cell": {"a": 3.933, "b": 11.829, "c": 6.606}, "sites": [["Pt", "2a", 0, 0, 0], ["Cu", "2d", 0, 0, 0.5], ["Cu", "4i", 0, 0.3307, 0], ["Cu", "4j", 0, 0.3317, 0.5], ["Zn", "4l", 0, 0.5, 0.2587], ["Zn", "8n", 0, 0.1684, 0.2543]], "relaxed_in": "r²SCAN", "starting_structure": "a calculated one from the Alexandria database"}, "values": {"mean_charges_e": {"Pt": -1.01, "Cu": -0.11, "Zn": 0.26}, "charges_of_unlike_sites_e": {"Cu1": -0.13, "Cu2": -0.03, "Cu3": -0.19, "Zn1": 0.33, "Zn2": 0.23}, "mean_basin_volumes_Å3": {"Pt": 19.3, "Cu": 12.6, "Zn": 11.9}}, "ground_state": {"method": "r²SCAN", "program": "our DFT code", "energy_above_hull_meV_per_atom": 17, "magnetic_order": "none"}, "notes_on_the_results": {"notes": ["The remaining notes are on the crystal's structure and ground state.", "The crystal's relaxation began in space group P-1 with 12 atoms in the primitive cell, and ended within 0.03 Å of the higher symmetry of space group Cmmm."]}, "run_times": {"this_property": ["Our DFT code, r²SCAN single point with Bader charges (12 atoms, 540 k-points): 82 s on 4 vCPUs (Intel Xeon)."]}}